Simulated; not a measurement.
{"formula": "AgMgNiF6", "space_group": "C2/c", "property": "effective masses", "method": {"name": "r²SCAN+U without spin–orbit coupling or phonons, as the bare bands' conductivity masses, averaged over each edge's carriers at 300 K", "program": "The DFT code and BoltzTraP2 26.3.1"}, "notes": ["A carrier's mass is the harmonic mean over directions.", "The distance to the next band is the least at one k-point, among the states within 0.1 eV of the edge.", "A density-of-states mass is that of one band with both spins which would hold as many carriers.", "The moments are held in their order, which a real crystal may have lost at 300 K. Another order, even of nearly the same energy, can halve or double a heavy mass.", "These masses can depend strongly on the U, and with the same U two codes differed by a quarter in one of our tests. Real carriers in such a crystal may hop as small polarons, which are left out.", "Coordinates of k are in the reciprocal axes of the conventional cell.", "The remaining notes are on the crystal's structure and ground state.", "r²SCAN+U can choose the wrong magnetic order, or give one to a crystal that really has none."], "caution": "Some of these results are doubtful; see the notes after them.", "structure": {"cell": {"a": 5.15, "b": 9.064, "c": 9.491, "beta": 92.06}, "sites": [["Ag", "4a", 0, 0, 0], ["Mg", "4e", 0, 0.3154, 0.25], ["Ni", "4e", 0, 0.6491, 0.25], ["F", "8f", 0.1566, 0.4826, 0.3625], ["F", "8f", 0.1797, 0.1557, 0.366], ["F", "8f", 0.1903, 0.1999, 0.8585]], "relaxed_in": "r²SCAN+U (U = 2.4 eV on Ni)", "starting_structure": "a calculated one from the Alexandria database"}, "values": {"electron_mass_mₑ": 3.0, "electron_masses_by_direction_mₑ": {"at 27° from [101]": 1.4, "at 6° from [10−1]": 4.4, "along b": 20}, "electron_density_of_states_mass_mₑ": 4.0, "effective_density_of_conduction_states_at_300_K_per_cm3": 2e+20, "conduction_bottom_at": "near k = (0.36, 0, 0.28)", "distance_to_the_next_conduction_band_of_its_spin_eV": 0.09, "distance_to_the_conduction_bottom_of_the_other_spin_eV": 4.07, "hole_mass_mₑ": 3.5, "hole_masses_by_direction_mₑ": {"at 18° from the normal to the ab plane": 3.1, "along b": 3.2, "at 18° from a": 4.6}, "hole_density_of_states_mass_mₑ": 3.3, "effective_density_of_valence_states_at_300_K_per_cm3": 1.5e+20, "valence_top_at": "near k = (0.35, 0, −0.4)", "distance_to_the_next_valence_band_of_its_spin_eV": 0.07, "distance_to_the_valence_top_of_the_other_spin_eV": 0.36}, "ground_state": {"method": "r²SCAN+U", "program": "dft", "energy_above_hull_meV_per_atom": 45, "magnetic_order": "ferrimagnetic", "kind_of_order_is_decided_in_this_method": false}, "notes_on_the_results": {"notes": ["The gap of these bands, 0.52 eV, is well under HSE06's, 2.04, but HSE06 can overstate the gaps of such compounds, so either may be the nearer.", "The real crystal may be a metal, without these band edges.", "The remaining notes are on the crystal's structure and ground state.", "The crystal's relaxation began in space group P-31c with 18 atoms in the primitive cell, and didn't keep that symmetry.", "The magnetic order is undecided, since the lowest states are too close to rank with confidence.", "The gap depends on the order: in r²SCAN+U and on the same k-points, another state, with opposed spins and no net moment, has a gap that is 0.16 eV wider.", "The crystal has moments on Ag, which has no U, and in our tests on such compounds the gap in r²SCAN+U was typically a third of HSE06's."], "on_the_method": {"known_error": "We have no test on magnets or on bands as narrow as its electrons' and holes', whose masses depend strongly on the functional and the U, and whose real carriers often hop as small polarons."}}, "run_times": {"this_property": ["r²SCAN+U single point with band energies, 6 runs (18 atoms, 160 k-points, spin-polarised): from 20 s (bands at 1 k-point) to 53 s (bands at 320 k-points) on 16 vCPUs (AMD EPYC), summing to 3.9 min.", "BoltzTraP2, band interpolation and Boltzmann transport (18 atoms, 6 bands, 582 irreducible k-points): 6 s on 4 vCPUs (AMD EPYC).", "Together these used 63 vCPU-minutes."]}}